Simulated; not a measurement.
{"formula": "Ca3Cu7Al2", "space_group": "R-3m", "property": "electric field gradients and quadrupole couplings", "method": {"name": "r²SCAN", "program": "dft", "known_error": "In our tests on 74 crystals, 83 quadrupole couplings of various elements lay typically 10% from the measured ones, and within 25% four times in five, though small ones can be far off."}, "notes": ["The gradients are for atoms at rest. Vzz is the tensor's principal value of largest size. A coupling is the size of eQVzz/h, for the isotope's tabulated quadrupole moment Q (Stone, IAEA, INDC(NDS)-0833, 2021). A site's number counts its element's sites in the structure's order."], "caution": "Some of these results are doubtful; see the notes after them.", "structure": {"cell": {"a": 5.27, "c": 24.696}, "sites": [["Ca", "3a", 0, 0, 0], ["Ca", "6c", 0, 0, 0.1415], ["Cu", "3b", 0, 0, 0.5], ["Cu", "18h", 0.1638, 0.8362, 0.4147], ["Al", "6c", 0, 0, 0.3315]], "relaxed_in": "r²SCAN", "starting_structure": "a calculated one from the Alexandria database"}, "values": {"sites": {"Ca1": {"Vzz_1e21_V_per_m2": 1.6, "asymmetry": 0.0, "isotope": "43Ca", "quadrupole_coupling_size_MHz": 1.58, "highest_NQR_line_MHz": 0.338}, "Ca2": {"Vzz_1e21_V_per_m2": null}, "Cu1": {"Vzz_1e21_V_per_m2": -5.29, "asymmetry": 0.0, "Vzz_axis": "along c", "isotope": "63Cu", "quadrupole_coupling_size_MHz": 28.2, "highest_NQR_line_MHz": 14.1}, "Cu2": {"Vzz_1e21_V_per_m2": -2.52, "asymmetry": 0.49, "Vzz_axis": "at 35° to its shortest bond (to Al)", "isotope": "63Cu", "quadrupole_coupling_size_MHz": 13.4, "highest_NQR_line_MHz": 6.96}, "Al": {"Vzz_1e21_V_per_m2": -1.47, "asymmetry": 0.0, "isotope": "27Al", "quadrupole_coupling_size_MHz": 5.21, "highest_NQR_line_MHz": 1.56}}}, "ground_state": {"method": "r²SCAN", "program": "dft", "energy_above_hull_meV_per_atom": 37, "magnetic_order": "none"}, "notes_on_the_results": {"notes": ["In 10²¹ V/m², Vzz comes out as −0.01 (asymmetry 0.00) at Ca2. That isn't given as a value, since it changes much with the k-points.", "By Löwdin's projections, Cu1's d orbitals hold 9.75 electrons, and dxy + dx²−y² − (dxz + dyz)/2 − dz² is +0.02, with z along the axis of Vzz; Cu2's d orbitals hold 9.74 electrons, and dxy + dx²−y² − (dxz + dyz)/2 − dz² is +0.02, with z along the axis of Vzz. These counts move charge from anions to cations, so they compare only between sites with like neighbours, and to about 0.03 electron. A positive imbalance makes Vzz more positive, but uneven p orbitals, which aren't counted, often outweigh it.", "At Ca1 and Al, a coarser mesh of k-points may change the gradient by up to a quarter, or by 0.04 × 10²¹ V/m² where it is small."]}, "run_times": {"this_property": ["r²SCAN single point with electric field gradients (12 atoms, 1,323 k-points): 24 s on 16 vCPUs (Intel Xeon).", "r²SCAN single point with electric field gradients (12 atoms, 500 k-points): 28 s on 4 vCPUs (Intel Xeon).", "r²SCAN single point (12 atoms, 500 k-points): 59 s on 4 vCPUs (Intel Xeon).", "Together these used 12 vCPU-minutes."]}}